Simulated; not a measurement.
{"formula": "Rb2Cd3O4", "space_group": "C2/c", "property": "refractive index and optical absorption", "method": {"name": "r²SCAN by independent particles, moved to HSE06's gap, without excitons, local fields, phonons or spin–orbit coupling", "program": "dft", "known_error": "In our tests on 54 crystals with direct gaps over 1.2 eV, it missed the refractive index measured below the gap by 3% on average, while Abbe numbers were about a quarter too high, and absorption near the edge was often only half the measured."}, "notes": ["The onsets share the error of HSE06's gap. In our tests on 31 oxides and halides of Zn, Cd, Ga, In, Ge, Sn or Sb, HSE06's gap was nearly always narrower than the measured one, by 0.55 eV on average.", "The remaining notes are on the crystal's structure and ground state.", "The gap of an oxide of Zn, Cd, In or tetravalent Sn in r²SCAN is often half the real one."], "caution": "Some of these results are doubtful; see the notes after them.", "structure": {"cell": {"a": 15.849, "b": 6.902, "c": 6.406, "beta": 104.84}, "sites": [["Rb", "8f", 0.1175, 0.11, 0.4751], ["Cd", "4e", 0, 0.5264, 0.25], ["Cd", "8f", 0.1867, 0.3852, 0.0818], ["O", "8f", 0.0504, 0.3049, 0.0497], ["O", "8f", 0.2283, 0.3634, 0.7792]], "relaxed_in": "r²SCAN", "starting_structure": "a guess, made by putting other elements into another crystal's structure, and relaxing or resizing it with learned potentials"}, "values": {"refractive_index_at_long_wavelengths": 1.97, "electronic_permittivity": 3.87, "refractive_index_at_589_nm": 2.26, "refractive_index_at_589_nm_by_polarisation": {"along c": 2.2, "along b": 2.27, "perpendicular to the bc plane": 2.31}, "birefringence_at_long_wavelengths": 0.019, "birefringence_at_589_nm": 0.114, "abbe_number": null, "onset_of_direct_absorption_at_1_per_μm_eV": 2.09, "onset_above_band_gap_eV": 0.03, "onset_of_direct_absorption_at_10_per_μm_eV": 2.96, "direct_absorption_at_589_nm_per_μm": 1.3, "efficiency_of_an_ideal_solar_cell_0.5_μm_thick_by_direct_absorption_percent": 20.4}, "ground_state": {"method": "r²SCAN", "program": "dft", "energy_above_hull_meV_per_atom": 4, "magnetic_order": "none"}, "notes_on_the_results": {"notes": ["Every transition is moved up by 0.89 eV, which makes the least direct gap 2.06 eV, as in HSE06. That is also its band gap.", "The transition across r²SCAN's least direct gap, at Γ, is weak: its Kane energy 2|p|²/m is 0.93 eV, as a mean over polarisations. No transition at that point up to 3.0 eV higher has a mean Kane energy of 1 eV.", "Some polarisation reaches 1 per μm at 2.06 eV, and at 2.18 eV all of them do, a spread of 0.12 eV. The first polarisation lies perpendicular to the bc plane and the last along c, 90° apart.", "Up to 9 eV, the mean ε₂, smoothed by 0.1 eV, has peaks of 1.7 at 3.8 eV and 2.5 at 7.8 eV.", "Light of 589 nm lies above the direct gap, so the index there is the real part of a complex one, which we haven't tested and which can change fast with the wavelength. The mean index rises by 0.0293 from 656 to 486 nm, for an Abbe number of 43.2, which doesn't count, since the crystal absorbs at or near those wavelengths.", "Sunlight (AM1.5G) offers 13.3 mA/cm² above the band gap of 2.06 eV, of which a film 500 nm thick on a mirror, with no reflection at its front, absorbs 12.6. With only the radiative loss of a perfect absorber with that gap, a film's efficiency would be 20.4%."]}, "run_times": {"this_property": ["HSE06 single point with band energies (18 atoms, 48 k-points, bands at 2 k-points): 46 s on 16 vCPUs (Intel Xeon).", "r²SCAN single point with independent-particle optics (18 atoms, 60 k-points, 169 bands, k·p interpolation between the k-points): 1.8 min on 4 vCPUs (Intel Xeon).", "r²SCAN single point with independent-particle optics (18 atoms, 60 k-points, 1 k-point for the optics, 25 empty bands): 42 s on 4 vCPUs (Intel Xeon).", "Together these used 22 vCPU-minutes."]}}